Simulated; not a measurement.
{"formula": "La4N2Te3", "space_group": "C2/m", "property": "lattice thermal conductivity", "of": {"temperature_K": 300}, "method": {"name": "the phonons' Boltzmann equation with three-phonon, four-phonon and isotope scattering, and wave-like tunnelling between branches, on forces from r²SCAN+rVV10", "program": "The DFT code, phono3py 4.13 and FourPhonon 1.3, with our own scripts for the force constants", "known_error": "In our test of r²SCAN near 300 K on 44 crystals that are bonded in three dimensions, it lay typically 13% above single crystals' measured values and 50% above polycrystals', and one in ten was off by a factor of 2."}, "notes": ["The crystal is taken as perfectly ordered, and any mixing of its elements on one kind of site, as in a solid solution, would usually lower the conductivity, and greatly if their masses differ widely.", "The conductivity is a mean over directions, for the perfect lattice as it is at 0 K, whether or not that survives to this temperature.", "The force constants were fitted to the forces in 158 randomly displaced supercells, with Born charges found by perturbation theory with r²SCAN.", "The strongest bonds set the cubic forces' share, which says little of a loosely held atom.", "The carriers' medians are weighted by the heat that each mode carries, and that of the free path needn't be the product of the other two. These medians follow whichever modes still carry the heat, so more scattering can raise them.", "The carriers' speed along a direction is only its part that way, and the figures that name no direction are of the mean.", "Branches are counted from the lowest at each wavevector.", "The phonons' mesh has 1,050 wavevectors, and a listed mode's share of the heat is that of all its equivalent wavevectors together. The modes nearest Γ also stand for the longer waves that the mesh misses, so their shares, and those of the lowest frequencies, depend on the mesh.", "Tunnelling between branches is in the conductivity, and is left out of the shares of the heat and of the medians.", "An element's sites are numbered in the order in which the structure lists them.", "Wavevectors q are in the reciprocal axes of the conventional cell.", "The values leave out spin–orbit coupling.", "The remaining notes are on the crystal's structure and ground state.", "Without spin–orbit coupling, a narrow gap in r²SCAN+rVV10 of a compound of Sb, Te, Hg or Tl can be too wide as well as too narrow.", "With spin–orbit coupling a gap in r²SCAN+rVV10 is usually too narrow, so it needn't be nearer the real one than the gap without."], "caution": "The crystal's structure or ground state is in some doubt; see the notes after the results.", "structure": {"cell": {"a": 14.354, "b": 4.306, "c": 9.781, "beta": 121.31}, "sites": [["La", "4i", 0.1255, 0, 0.4139], ["La", "4i", 0.3086, 0, 0.8628], ["N", "4i", 0.3066, 0, 0.6359], ["Te", "2a", 0, 0, 0], ["Te", "4i", 0.3863, 0, 0.2783]], "relaxed_in": "r²SCAN+rVV10", "starting_structure": "a calculated one from the Alexandria database"}, "values": {"conductivity_W_per_m_K": 2.0, "conductivity_by_axis_W_per_m_K": {"a": 1.1, "b": 3.3, "c": 1.3}, "principal_conductivities_W_per_m_K": [1.1, 1.7, 3.3], "isotopically_pure_conductivity_W_per_m_K": 2.0, "conductivity_in_100_nm_grains_W_per_m_K": 1.6, "conductivity_by_axis_within_one_100_nm_grain_W_per_m_K": {"a": 0.86, "b": 2.7, "c": 1.1}, "frequency_below_which_heat_is_carried_in_100_nm_grains_cm-1": {"50%": 55, "90%": 303}, "percent_of_heat_by_the_lowest_three_branches_in_100_nm_grains": 52, "lattice_thermal_diffusivity_mm2_per_s": 1.5, "isochoric_heat_capacity_MJ_per_m3_K": 1.33, "heat_carriers": {"median_free_path_nm": 12, "median_speed_km_per_s": 1.6, "median_lifetime_ps": 8.5, "percent_of_heat_capacity_that_carries_half_the_heat": 3.5}, "heat_carriers_along_the_best_direction": {"median_speed_km_per_s": 1.2, "median_lifetime_ps": 7.5, "percent_of_heat_capacity_that_carries_half_the_heat": 3.8}, "heat_carriers_along_the_worst_direction": {"median_speed_km_per_s": 1.2, "median_lifetime_ps": 11, "percent_of_heat_capacity_that_carries_half_the_heat": 0.67}, "frequency_below_which_heat_is_carried_cm-1": {"50%": 46, "90%": 265}, "percent_of_heat_by_frequency_cm-1": {"0 to 50": 54, "50 to 100": 26, "100 to 150": 8, "150 to 200": 2, "200 to 250": 0, "250 to 300": 2, "300 to 350": 1, "350 to 400": 1, "400 to 450": 1, "450 to 500": 2, "over 500": 3}, "percent_of_heat_by_branch": {"1": 19, "2": 21, "3": 20, "4": 4, "5": 4, "6": 3, "7 to 27": 29}, "modes_that_carry_the_most_heat": [{"branch": 3, "at": "q = (0, 1/15, 0)", "equivalent_wavevectors": 2, "frequency_cm-1": 20, "speed_km_per_s": 3.7, "lifetime_ps": 42, "percent_of_heat": 1.8}, {"branch": 3, "at": "q = (0, 1/15, 1/7)", "equivalent_wavevectors": 4, "frequency_cm-1": 28, "speed_km_per_s": 3.5, "lifetime_ps": 23, "percent_of_heat": 1.4}, {"branch": 3, "at": "q = (1/5, 0, 0)", "equivalent_wavevectors": 2, "frequency_cm-1": 20, "speed_km_per_s": 3.6, "lifetime_ps": 36, "percent_of_heat": 1.4}, {"branch": 1, "at": "q = (1/5, 1/15, −1/7)", "equivalent_wavevectors": 4, "frequency_cm-1": 14, "speed_km_per_s": 1.9, "lifetime_ps": 70, "percent_of_heat": 1.3}, {"branch": 3, "at": "q = (1/5, 0, −1/7)", "equivalent_wavevectors": 2, "frequency_cm-1": 18, "speed_km_per_s": 3.1, "lifetime_ps": 41, "percent_of_heat": 1.2}, {"branch": 3, "at": "q = (1/5, 1/15, −1/7)", "equivalent_wavevectors": 4, "frequency_cm-1": 26, "speed_km_per_s": 3.3, "lifetime_ps": 22, "percent_of_heat": 1.2}, {"branch": 2, "at": "q = (1/5, 1/15, 0)", "equivalent_wavevectors": 4, "frequency_cm-1": 16, "speed_km_per_s": 2.1, "lifetime_ps": 48, "percent_of_heat": 1.1}, {"branch": 1, "at": "q = (0, 1/15, 0)", "equivalent_wavevectors": 2, "frequency_cm-1": 10, "speed_km_per_s": 1.9, "lifetime_ps": 100, "percent_of_heat": 1.1}], "heat_capacity_weighted_anharmonic_linewidth_percent_of_frequency": 1.6, "cubic_forces_at_classical_thermal_displacements_percent_of_harmonic": 15, "four_phonon_percent_of_heat_carrying_phonons_scattering": 9, "tunnelling_percent_of_conductivity": 5}, "ground_state": {"method": "r²SCAN+rVV10", "program": "dft", "energy_above_hull_meV_per_atom": 33, "magnetic_order": "none"}, "notes_on_the_results": {"notes": ["The direction of the lowest principal value lies 19° from a.", "The conductivity would be 12% higher without four-phonon scattering, and 3% lower in the relaxation-time approximation.", "Our own correction for the longest sound waves, which phono3py's mesh samples poorly, gives 8% of the conductivity.", "The grains' walls are taken to scatter every phonon. The conductivity in grains includes 0.09 W/(m K) of tunnelling, which was calculated again with the walls' scattering added to the modes' widths. The values by axis within one grain include tunnelling.", "Tunnelling isn't calculated again for the mean values without four-phonon scattering and with one isotope of each element, but is held at 0.09 W/(m K).", "By the fitted force constants, the lowest optical mode at Γ is 61 cm⁻¹, moving the atoms mostly along b, with 67% of its kinetic energy on Te (67% on Te2) and 33% on La (25% on La2); and the lowest mode of the waves that double the cell, at q = (0, 0, 1/2), is 30 cm⁻¹, moving the atoms mostly along a, with 56% of its kinetic energy on Te (30% on Te1 and 26% on Te2) and 43% on La (34% on La2). Under 40 cm⁻¹ the fit can be off by tens of cm⁻¹, and can hide a weak instability. A mode can be low because its atoms are heavy, so these shares needn't show which atom is held most loosely.", "A separate calculation of its harmonic spectrum, by frozen waves, found no imaginary mode at its own wavevectors.", "The remaining notes are on the crystal's structure and ground state.", "The crystal lies 33 meV per atom above another structure of this formula, one from the Materials Project in space group Pnma."]}, "run_times": {"this_property": ["Drawing of randomly displaced supercells: 1 s on 4 vCPUs (AMD EPYC).", "r²SCAN+rVV10 single point, 134 runs: from 7 s (36 atoms, 6 k-points) to 42 s (45 atoms, 18 k-points) on 16 vCPUs, summing to 32 min.", "r²SCAN+rVV10 single point, 28 runs (27 atoms): from 20 s to 33 s (both of those: 2×2×2 k-mesh) on 4 vCPUs, summing to 12 min.", "r²SCAN DFPT permittivity and Born charges with their ground state (9 atoms, 108 k-points, 375-point k-mesh for the density and further k-points of its own for the field's response): 93 s on 16 vCPUs (AMD EPYC).", "phono3py and FourPhonon, phonon Boltzmann transport with three-phonon scattering and randomly sampled four-phonon processes, after a fit of force constants to given forces (9 atoms, 1,050 three-phonon q-points): 4.5 min on 16 vCPUs (AMD EPYC).", "Together these used 11 vCPU-hours."]}}